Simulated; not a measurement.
{"series": "P in place of Ru at the interfaces of RuAl (CsCl type)", "what_changes": "the other material or the faces that meet", "about": "These values are gathered from the members' own records, and the series may have further members that aren't given here. A pair of members is compared in the methods that have both. The methods disagree on it if two put it in opposite orders, each by more than any stated margin, and it's otherwise too close to tell if one is within that margin. Signs are counted likewise. A percentage is null where the mean size is within the margin. Agreement between methods doesn't show that they're right.", "quantities": [{"quantity": "segregation energy, in eV: the guest's lowest form at the interface less its lowest in the bulk, so negative where it's bound", "methods_and_checks": ["r²SCAN relaxations, from a learned potential's search, with the other methods as single points on those structures, scaled to their own lattices. They're at 0 K, with one guest in a small periodic cell. A guest is kept to its named sort of site, in the bulk too, though it may prefer another. In our tests on 6 cases at interfaces, twice the area moved the lowest segregation energy by 0.04 eV on average (8% of the mean size, and at most 0.11 eV), and the change in the work of separation by 0.07 eV on average (8% of the mean size, and at most 0.18 eV). Harder searches on other potentials found a form over 0.05 eV lower, in the bulk or at the interface, in none of 20 random cases, and on the faces in 4 of 20. None of those tests had a compound wire or SiO2. The perfect crystal's energy, from which a segregation energy counts, is corrected to a cell of 432 sites, by r²SCAN's change there, in every method. Too few measurements could be compared to pass or fail our segregation energies at interfaces. Against the only one, a loosely measured enthalpy at Al's interface with Al₂O₃, r²SCAN bound the guest too weakly, by 57% of the measured size."], "members": [{"member": "coincidence interface of RuAl(110) with N-terminated TiN(111)", "r²SCAN": -1.28, "PBEsol": -1.31, "RPBE": -1.16}, {"member": "coincidence interface of RuAl(110) with Si-terminated 3C-SiC(111)", "note": "In r²SCAN, at the interface, the cell without the guest is magnetic, which may be an artefact.", "r²SCAN": -0.91, "PBEsol": -0.9, "RPBE": -0.85}, {"member": "coincidence interface of RuAl(110) with Ti-terminated TiN(111)", "note": "A form at the interface that relaxed about 0.1 eV lower isn't counted, since in it the guest or a host's atom moved to the other element's site.", "r²SCAN": -0.64, "PBEsol": -0.77, "RPBE": -0.67}, {"member": "coincidence interface of RuAl(110) with Ti(0001)", "r²SCAN": -0.33, "PBEsol": -0.42, "RPBE": -0.38}, {"member": "coincidence interface of RuAl(110) with Ta-terminated WC-type TaN(0001)", "note": "A form at the interface that relaxed about 0.5 eV lower isn't counted, since in it the guest or a host's atom moved to the other element's site.", "r²SCAN": -0.79, "PBEsol": -0.94, "RPBE": -0.92}, {"member": "metastable form of the coincidence interface of RuAl(110) with O-terminated α-quartz SiO2(0001)", "note": "The clean interface is only metastable. In r²SCAN and RPBE, at the interface, the cell without the guest is magnetic, which may be an artefact. The clean interface already has Ru on sites of the crystal's Al (0.5 to 2.6 Å from the plane). Sites here are named by their atoms in the clean cell. So a guest or vacancy in such an atom's place is really on the other sublattice, and its binding includes that antisite's removal, while the other element in its place restores the crystal's order.", "r²SCAN": -3.74, "PBEsol": -3.66, "RPBE": -3.61}, {"member": "coincidence interface of RuAl(110) with O-terminated α-quartz SiO2(0001)", "note": "In r²SCAN, at the interface, the final single point has forces of up to 0.31 eV/Å, so the form may lie somewhat lower. In r²SCAN and RPBE, at the interface, the cell without the guest is magnetic, which may be an artefact. The clean interface already has Ru on sites of the crystal's Al (2.4 to 2.6 Å from the plane). Sites here are named by their atoms in the clean cell. So a guest or vacancy in such an atom's place is really on the other sublattice, and its binding includes that antisite's removal, while the other element in its place restores the crystal's order.", "r²SCAN": -3.43, "PBEsol": -3.36, "RPBE": -3.15}], "agreement": {"margin": 0.05, "all methods": {"on_each_member's_sign": {"agree": 7, "disagree": 0}, "on_each_pair's_order": {"agree": 20, "disagree": 1}}, "PBEsol against r²SCAN": {"on_each_member's_sign": {"agree": 7, "disagree": 0}, "on_each_pair's_order": {"agree": 20, "disagree": 0, "too_close_to_tell": 1}, "mean_difference": -0.0343, "mean_absolute_difference_as_percent_of_the_mean_size": 5.0, "mean_absolute_difference_in_changes_between_members_as_percent_of_their_mean_size": 7.3}, "RPBE against r²SCAN": {"on_each_member's_sign": {"agree": 7, "disagree": 0}, "on_each_pair's_order": {"agree": 20, "disagree": 1}, "mean_difference": 0.0543, "mean_absolute_difference_as_percent_of_the_mean_size": 7.2, "mean_absolute_difference_in_changes_between_members_as_percent_of_their_mean_size": 10.7}}}, {"quantity": "change in the ideal work of separation, in eV for each guest, when the interface is parted into two free faces, with the guest on the face of the wire", "methods_and_checks": ["r²SCAN relaxations, from a learned potential's search, with the other methods as single points on those structures, scaled to their own lattices. They're at 0 K, with one guest in a small periodic cell. A guest is kept to its named sort of site, in the bulk too, though it may prefer another. In our tests on 6 cases at interfaces, twice the area moved the lowest segregation energy by 0.04 eV on average (8% of the mean size, and at most 0.11 eV), and the change in the work of separation by 0.07 eV on average (8% of the mean size, and at most 0.18 eV). Harder searches on other potentials found a form over 0.05 eV lower, in the bulk or at the interface, in none of 20 random cases, and on the faces in 4 of 20. None of those tests had a compound wire or SiO2. This sort missed its lab check, of the sign of a guest's effect on adhesion. With the guest in the lowest form that counted on either face, r²SCAN (in some cases r²SCAN+rVV10) had the right sign in 12 of 13 cases where it lowers a measured adhesion, and in 6 of 11 where it raises one (3 of 11 before we found values on oxides' faces unsound, and stopped counting them). With the guest kept on the wire's face those were 9 of 13 and 9 of 11. Most of the measurements are loose, and a bare face can be far more reactive than a real one."], "members": [{"member": "coincidence interface of RuAl(110) with N-terminated TiN(111)", "note": "In r²SCAN, on the faces, the cell without the guest is magnetic, which may be an artefact.", "r²SCAN": -0.69, "PBEsol": -0.65, "RPBE": -0.63}, {"member": "coincidence interface of RuAl(110) with Si-terminated 3C-SiC(111)", "note": "In r²SCAN, at the interface, the cell without the guest is magnetic, which may be an artefact. In r²SCAN, PBEsol and RPBE, on the faces, the cell without the guest is magnetic, and the guest can change its moments. ", "r²SCAN": -1.11, "PBEsol": -1.11, "RPBE": -0.99}, {"member": "coincidence interface of RuAl(110) with Ti-terminated TiN(111)", "note": "A form at the interface that relaxed about 0.1 eV lower isn't counted, since in it the guest or a host's atom moved to the other element's site. In r²SCAN, PBEsol and RPBE, on the faces, the cell without the guest is magnetic, and the guest can change its moments. The clean RuAl parts more easily within itself, so this isn't where the joint would break, and its own atoms may also gain by staying on the other face.", "r²SCAN": -1.35, "PBEsol": -1.22, "RPBE": -1.16}, {"member": "coincidence interface of RuAl(110) with Ti(0001)", "note": "In r²SCAN, PBEsol and RPBE, on the faces, the cell without the guest is magnetic, and the guest can change its moments. The clean RuAl parts more easily within itself, so this isn't where the joint would break, and its own atoms may also gain by staying on the other face.", "r²SCAN": -1.67, "PBEsol": -1.55, "RPBE": -1.44}, {"member": "coincidence interface of RuAl(110) with Ta-terminated WC-type TaN(0001)", "note": "A form at the interface that relaxed about 0.5 eV lower isn't counted, since in it the guest or a host's atom moved to the other element's site. In r²SCAN, on the faces, the program questioned a state or an energy (lower_state_not_reached). In r²SCAN, on the faces, the cell without the guest is magnetic, which may be an artefact. The clean RuAl parts more easily within itself, so this isn't where the joint would break, and its own atoms may also gain by staying on the other face.", "r²SCAN": -1.27, "PBEsol": -1.1, "RPBE": -0.96}, {"member": "metastable form of the coincidence interface of RuAl(110) with O-terminated α-quartz SiO2(0001)", "note": "The clean interface is only metastable. In r²SCAN and RPBE, at the interface, the cell without the guest is magnetic, which may be an artefact. In r²SCAN, PBEsol and RPBE, on the faces, the cell without the guest is magnetic, and the guest can change its moments. The clean RuAl parts more easily within itself, so this isn't where the joint would break, and its own atoms may also gain by staying on the other face. So its faces are metastable, and the value of a guest that disturbs them is unsure by up to about 2.1 eV. The bare oxygen-rich face is far more reactive than a real one, and the lowest way of pairing its oxygens wasn't searched for. The clean interface already has Ru on sites of the crystal's Al (0.5 to 2.6 Å from the plane). Sites here are named by their atoms in the clean cell. So a guest or vacancy in such an atom's place is really on the other sublattice, and its binding includes that antisite's removal, while the other element in its place restores the crystal's order.", "r²SCAN": -0.08, "PBEsol": -0.15, "RPBE": 0.02}, {"member": "coincidence interface of RuAl(110) with O-terminated α-quartz SiO2(0001)", "note": "In r²SCAN, at the interface, the final single point has forces of up to 0.31 eV/Å, so the form may lie somewhat lower. In r²SCAN and RPBE, at the interface, the cell without the guest is magnetic, which may be an artefact. In r²SCAN and RPBE, on the faces, the cell without the guest is magnetic, which may be an artefact. The clean RuAl parts more easily within itself, so this isn't where the joint would break, and its own atoms may also gain by staying on the other face. So its faces are metastable, and the value of a guest that disturbs them is unsure by up to about 1.3 eV. The bare oxygen-rich face is far more reactive than a real one, and the lowest way of pairing its oxygens wasn't searched for. The clean interface already has Ru on sites of the crystal's Al (2.4 to 2.6 Å from the plane). Sites here are named by their atoms in the clean cell. So a guest or vacancy in such an atom's place is really on the other sublattice, and its binding includes that antisite's removal, while the other element in its place restores the crystal's order.", "r²SCAN": 0.08, "PBEsol": 0.19, "RPBE": 0.14}], "agreement": {"margin": 0.05, "all methods": {"on_each_member's_sign": {"agree": 6, "disagree": 0, "too_close_to_tell": 1}, "on_each_pair's_order": {"agree": 20, "disagree": 0, "too_close_to_tell": 1}}, "PBEsol against r²SCAN": {"on_each_member's_sign": {"agree": 7, "disagree": 0}, "on_each_pair's_order": {"agree": 20, "disagree": 0, "too_close_to_tell": 1}, "mean_difference": 0.0714, "mean_absolute_difference_as_percent_of_the_mean_size": 10.2, "mean_absolute_difference_in_changes_between_members_as_percent_of_their_mean_size": 12.7}, "RPBE against r²SCAN": {"on_each_member's_sign": {"agree": 6, "disagree": 0, "too_close_to_tell": 1}, "on_each_pair's_order": {"agree": 20, "disagree": 0, "too_close_to_tell": 1}, "mean_difference": 0.153, "mean_absolute_difference_as_percent_of_the_mean_size": 17.1, "mean_absolute_difference_in_changes_between_members_as_percent_of_their_mean_size": 14.1}}}, {"quantity": "change in the ideal work of separation, in eV for each guest, when the interface is parted into two free faces, with the guest on the face of the other material", "methods_and_checks": ["r²SCAN relaxations, from a learned potential's search, with the other methods as single points on those structures, scaled to their own lattices. They're at 0 K, with one guest in a small periodic cell. A guest is kept to its named sort of site, in the bulk too, though it may prefer another. In our tests on 6 cases at interfaces, twice the area moved the lowest segregation energy by 0.04 eV on average (8% of the mean size, and at most 0.11 eV), and the change in the work of separation by 0.07 eV on average (8% of the mean size, and at most 0.18 eV). Harder searches on other potentials found a form over 0.05 eV lower, in the bulk or at the interface, in none of 20 random cases, and on the faces in 4 of 20. None of those tests had a compound wire or SiO2. This sort missed its lab check, of the sign of a guest's effect on adhesion. With the guest in the lowest form that counted on either face, r²SCAN (in some cases r²SCAN+rVV10) had the right sign in 12 of 13 cases where it lowers a measured adhesion, and in 6 of 11 where it raises one (3 of 11 before we found values on oxides' faces unsound, and stopped counting them). With the guest kept on the wire's face those were 9 of 13 and 9 of 11. Most of the measurements are loose, and a bare face can be far more reactive than a real one."], "members": [{"member": "coincidence interface of RuAl(110) with N-terminated TiN(111)", "note": "In r²SCAN, on the faces, the cell without the guest is magnetic, which may be an artefact.", "r²SCAN": -0.84, "PBEsol": -1.43, "RPBE": -0.82}, {"member": "coincidence interface of RuAl(110) with Si-terminated 3C-SiC(111)", "note": "In r²SCAN, at the interface, the cell without the guest is magnetic, which may be an artefact. In r²SCAN, PBEsol and RPBE, on the faces, the cell without the guest is magnetic, and the guest can change its moments. ", "r²SCAN": -1.53, "PBEsol": -1.73, "RPBE": -1.8}, {"member": "coincidence interface of RuAl(110) with Ti-terminated TiN(111)", "note": "A form at the interface that relaxed about 0.1 eV lower isn't counted, since in it the guest or a host's atom moved to the other element's site. In r²SCAN, PBEsol and RPBE, on the faces, the cell without the guest is magnetic, and the guest can change its moments. The clean RuAl parts more easily within itself, so this isn't where the joint would break, and its own atoms may also gain by staying on the other face.", "r²SCAN": -1.94, "PBEsol": -1.64, "RPBE": -1.89}, {"member": "coincidence interface of RuAl(110) with Ti(0001)", "note": "In r²SCAN, PBEsol and RPBE, on the faces, the cell without the guest is magnetic, and the guest can change its moments. The clean RuAl parts more easily within itself, so this isn't where the joint would break, and its own atoms may also gain by staying on the other face.", "r²SCAN": -2.18, "PBEsol": -2.0, "RPBE": -2.1}, {"member": "coincidence interface of RuAl(110) with Ta-terminated WC-type TaN(0001)", "note": "A form at the interface that relaxed about 0.5 eV lower isn't counted, since in it the guest or a host's atom moved to the other element's site. In r²SCAN, on the faces, the program questioned a state or an energy (lower_state_not_reached). In r²SCAN, on the faces, the cell without the guest is magnetic, which may be an artefact. The clean RuAl parts more easily within itself, so this isn't where the joint would break, and its own atoms may also gain by staying on the other face.", "r²SCAN": -2.25, "PBEsol": -1.85, "RPBE": -2.05}], "agreement": {"margin": 0.05, "all methods": {"on_each_member's_sign": {"agree": 5, "disagree": 0}, "on_each_pair's_order": {"agree": 8, "disagree": 2}}, "PBEsol against r²SCAN": {"on_each_member's_sign": {"agree": 5, "disagree": 0}, "on_each_pair's_order": {"agree": 8, "disagree": 2}, "mean_difference": 0.018, "mean_absolute_difference_as_percent_of_the_mean_size": 19.1, "mean_absolute_difference_in_changes_between_members_as_percent_of_their_mean_size": 71.5}, "RPBE against r²SCAN": {"on_each_member's_sign": {"agree": 5, "disagree": 0}, "on_each_pair's_order": {"agree": 9, "disagree": 0, "too_close_to_tell": 1}, "mean_difference": 0.016, "mean_absolute_difference_as_percent_of_the_mean_size": 7.1, "mean_absolute_difference_in_changes_between_members_as_percent_of_their_mean_size": 28.8}}}]}